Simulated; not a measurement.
{"formula": "C18H12F4", "space_group": "P-1", "property": "band gap", "method": {"name": "HSE06, without phonons or spin–orbit coupling, but for the values that name the coupling", "program": "dft", "known_error": ""}, "notes": ["Coordinates of k are in the reciprocal axes of the conventional cell."], "values": {"band_gap_eV": 2.16, "gap_type": "indirect", "valence_top_at": "zone-boundary point k = (0.5, 0, 0.5)", "conduction_bottom_at": "zone-boundary point k = (0, 0.5, 0.5)", "least_direct_gap_eV": 2.25, "least_direct_gap_at": "zone-boundary point k = (0.5, 0, 0.5)", "band_gap_with_spin_orbit_eV": 2.16}, "structure": {"cell": {"a": 6.857, "b": 6.826, "c": 7.645, "alpha": 82.14, "beta": 68.59, "gamma": 83.34}, "sites": [["C", "2i", 0.0111, 0.4618, 0.2257], ["C", "2i", 0.0275, 0.7717, 0.3442], ["C", "2i", 0.1071, 0.2822, 0.1395], ["C", "2i", 0.1241, 0.6004, 0.2626], ["C", "2i", 0.1876, 0.1931, 0.61], ["C", "2i", 0.205, 0.4904, 0.7257], ["C", "2i", 0.3088, 0.3219, 0.6431], ["C", "2i", 0.3085, 0.2102, 0.1077], ["C", "2i", 0.3995, 0.0374, 0.0145], ["H", "2i", 0.0083, 0.2006, 0.0962], ["H", "2i", 0.116, 0.8779, 0.371], ["H", "2i", 0.2927, 0.5737, 0.2239], ["H", "2i", 0.3022, 0.9614, 0.964], ["H", "2i", 0.4095, 0.2849, 0.1545], ["H", "2i", 0.476, 0.29, 0.6094], ["F", "2i", 0.2822, 0.025, 0.5334], ["F", "2i", 0.3207, 0.6153, 0.7629]], "relaxed_in": "r²SCAN+rVV10", "starting_structure": "a measured one from the Crystallography Open Database"}, "ground_state": {"method": "r²SCAN+rVV10", "program": "dft", "energy_above_hull_meV_per_atom": 247, "band_gap_eV": 1.63, "magnetic_order": "none"}, "notes_on_the_results": {"notes": ["Spin–orbit coupling doesn't change the gap in r²SCAN on this structure, and so is taken not to change HSE06's.", "The remaining notes are on the crystal's structure and ground state.", "Its volume ends 7% smaller and its cell's b ends 8% shorter than in the measured structure from which it began. The calculation leaves out thermal and zero-point expansion."]}, "run_times": {"this_property": ["HSE06 single point with band energies (34 atoms, 36 k-points, bands at 8 k-points): 24 s on 16 vCPUs (AMD EPYC).", "r²SCAN single point, 2 runs (34 atoms): 5 s (36 k-points) and 11 s (120 k-points) on 16 vCPUs (AMD EPYC).", "r²SCAN single point with band energies, 4 runs (34 atoms, 36 k-points): from 5 s (bands at 30 k-points) to 14 s (bands at 141 k-points) on 16 vCPUs (AMD EPYC), summing to 38 s.", "r²SCAN+SOC single point with band energies (34 atoms, 36 k-points, with a search for the band edges over many further k-points): 15 s on 16 vCPUs (Intel Xeon).", "Together these used 25 vCPU-minutes.", "Of these, the runs added for a study of the band edges with spin–orbit coupling (methods run: r²SCAN, r²SCAN+SOC) used 18 vCPU-minutes.", "A calculation may also rest on runs that weren't added for it."]}}